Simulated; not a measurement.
{"formula": "CuNiMnSe4", "space_group": "Imma", "property": "band gap", "method": {"name": "HSE06, without phonons or spin–orbit coupling", "program": "dft", "known_error": "In our tests HSE06 left no gap in two magnets that are measured to have one of about 1 eV or more."}, "notes": ["The calculation keeps the crystal's symmetry, so it could miss a gap that needs orbitals or charges to order, or atoms to pair.", "The remaining notes are on the crystal's structure and ground state.", "Without a U, r²SCAN can turn an insulating sulfide or selenide with moments into a metal, as r²SCAN did GaV₄S₈ in our tests, though most such metals had no gap in HSE06 either.", "r²SCAN can give a metal moments that are too large, or that the real one lacks, and can choose the wrong order."], "structure": {"cell": {"a": 7.226, "b": 7.263, "c": 10.299}, "sites": [["Cu", "4e", 0, 0.25, 0.6226], ["Ni", "4a", 0, 0, 0], ["Mn", "4c", 0.25, 0.25, 0.25], ["Se", "8h", 0, 0.0114, 0.2385], ["Se", "8i", 0.2287, 0.25, 0.006]], "relaxed_in": "r²SCAN", "starting_structure": "a calculated one from the Alexandria database"}, "values": {"band_gap_eV": 0.0}, "ground_state": {"method": "r²SCAN", "program": "dft", "energy_above_hull_meV_per_atom": 18, "band_gap_eV": 0.0, "magnetic_order": "ferromagnetic"}, "notes_on_the_results": {"notes": ["It isn't counted as a half-metal in HSE06: the minority spin has a gap of 1.37 eV, but the Fermi level lies at or beyond its lower edge."]}, "run_times": {"this_property": ["HSE06 single point with band energies (14 atoms, 4×4×4 k-mesh, bands at 7 k-points, spin-polarised): 2.4 min on 16 vCPUs (AMD EPYC).", "HSE06 single point with band energies (14 atoms, 4×4×4 k-mesh, bands at 7 k-points, spin-polarised): 81 s on 32 vCPUs (AMD EPYC).", "PBEsol+U single point, 6 runs (14 atoms, 2×2×2 k-mesh, spin-polarised): 10 to 34 s each on 4 vCPUs (AMD EPYC), summing to 91 s.", "PBEsol+U search for the lowest filling of the orbitals (14 atoms, 2×2×2 k-mesh, spin-polarised, light settings): 2.3 min on 4 vCPUs (AMD EPYC).", "Together these used 97 vCPU-minutes."]}}